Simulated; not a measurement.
{"material": "amorphous Ge₃₄Te₃₅Se₃₁", "nominal_atomic_percent": {"Ge": 34.0, "Se": 31.0, "Te": 35.0}, "how_its_cells_were_made": "A learned potential (a NEP) cooled 6 melts of about 100 atoms (starting temperature 1200 K) at 0.7 K/ps, under 0.3 GPa, and another, PET-MAD, annealed them. VASP, in r²SCAN+rVV10 without spin, then relaxed each glass's atoms and volume at 0 K. The melts were cooled under a load, which was chosen to bring six trial glasses near their measured densities. So fast a quench leaves more disorder than a real glass has, and the composition may really crystallise or unmix.", "cell": "Number 5 of 6. One cell's values scatter about the glass's.", "atoms_in_the_cell": {"Ge": 34, "Se": 31, "Te": 35}, "structure": {"method": "A learned potential's quench, last relaxed in r²SCAN+rVV10 by our DFT code.", "cubic_cell_side_angstrom": 14.646, "positions_angstrom": {"Ge": [[9.66, 5.44, 10.44], [8.15, 12.44, 13.29], [3.67, 4.45, 12.53], [12.58, 3.86, 4.24], [7.6, 0.66, 1.27], [0.73, 11.3, 11.64], [3.03, 1.69, 0.67], [2.65, 7.15, 3.63], [7.75, 6.27, 6.4], [2.11, 12.17, 4.5], [0.48, 5.43, 6.4], [14.15, 3.15, 0.36], [9.88, 9.93, 6.88], [4.96, 2.0, 4.14], [13.2, 12.99, 9.34], [1.57, 8.74, 6.56], [4.54, 1.74, 9.96], [12.36, 2.43, 11.64], [9.81, 10.75, 1.64], [3.83, 14.11, 7.07], [2.31, 10.31, 0.15], [2.35, 9.54, 2.7], [12.8, 10.36, 14.39], [10.22, 5.45, 6.8], [5.26, 14.51, 13.06], [0.57, 4.45, 10.2], [1.04, 0.95, 4.26], [11.82, 4.85, 11.52], [2.34, 8.09, 10.82], [10.01, 14.16, 3.8], [7.53, 8.21, 8.83], [3.59, 7.35, 0.23], [11.78, 12.93, 6.55], [11.06, 8.98, 2.8]], "Se": [[13.51, 3.69, 6.47], [14.5, 11.94, 13.75], [6.37, 6.21, 8.44], [6.28, 5.54, 4.64], [3.5, 7.54, 5.87], [4.7, 6.59, 12.89], [13.32, 5.86, 9.96], [4.95, 3.99, 10.56], [2.81, 2.43, 2.97], [12.43, 1.67, 13.88], [4.65, 9.39, 0.63], [4.02, 10.92, 3.93], [14.15, 7.54, 6.83], [1.79, 12.97, 6.69], [1.35, 7.98, 14.47], [5.84, 12.33, 12.46], [4.07, 14.16, 0.47], [1.35, 4.93, 12.43], [13.17, 8.84, 1.59], [0.74, 13.22, 10.26], [1.3, 13.62, 2.81], [12.89, 0.05, 7.72], [3.92, 5.86, 2.04], [4.53, 3.32, 14.43], [0.97, 1.19, 14.42], [12.59, 5.81, 3.01], [12.15, 13.16, 4.19], [1.24, 5.25, 4.18], [3.43, 0.65, 11.74], [9.97, 0.61, 1.67], [11.47, 9.43, 5.1]], "Te": [[7.37, 8.27, 2.22], [11.81, 5.69, 13.97], [14.29, 9.18, 10.55], [9.96, 3.55, 4.52], [14.54, 1.98, 10.26], [9.62, 4.01, 13.92], [5.21, 14.19, 4.88], [4.9, 3.76, 6.07], [2.48, 9.86, 8.72], [6.72, 9.44, 10.92], [13.49, 1.82, 2.81], [8.99, 11.2, 11.0], [11.36, 12.4, 0.45], [9.25, 12.68, 7.09], [2.25, 5.25, 8.38], [9.23, 3.66, 8.59], [5.21, 12.85, 8.88], [6.81, 2.82, 2.52], [7.59, 1.07, 13.3], [9.76, 6.74, 2.58], [3.15, 10.49, 11.94], [8.43, 11.97, 3.56], [2.96, 1.79, 7.84], [10.15, 7.67, 9.07], [6.43, 13.02, 1.82], [12.03, 9.19, 12.19], [8.01, 5.71, 12.43], [11.5, 13.22, 11.39], [9.41, 1.09, 5.79], [0.41, 10.18, 4.61], [10.48, 0.98, 10.51], [6.71, 0.47, 9.26], [12.94, 10.91, 7.74], [8.29, 9.61, 14.53], [7.36, 9.04, 6.28]]}}, "density": {"method": "The volume that VASP's r²SCAN+rVV10 gave after the learned potential's quench.", "known_error": "It was about 4% under the measured density in 32 chalcogenide glasses and films.", "g_per_cm3": 4.96}, "thermal_conductivity": {"method": "Calculated by the harmonic theory of Allen and Feldman, in r²SCAN+rVV10 without spin, by our plane-wave PAW DFT code. That relaxed the cell's atoms again at its volume, to 0.003 eV/Å, and found its force constants by perturbation theory, at 300 eV and Γ. They were interpolated to 4×4×4 wavevectors, with the long-ranged forces of the Born charges. A mode's diffusivity sums its couplings to the others by the heat flux, and we gave that sum's delta function a Gaussian's standard deviation of 0.34 meV, which is four spacings of the lower half of the modes. The modes have Bose–Einstein statistics, and the structure is frozen at every temperature. Anharmonicity, the long free paths of sound waves, any electrons' heat and a film's interfaces are left out.", "known_error": "It usually reads low, and it failed its check on changes. For about 35 chalcogenide glasses and films at room temperature, it gave a median of about 0.75 of the measured value, and 0.6 to 1.15 for eight in ten. Most bulk selenides read about 0.7, as did Ge₂Sb₂Te₅, the best-measured film, while one laboratory's films and two Te-rich glasses mostly read high. It followed the changes among bulk Ge–Ga–Se glasses, but among like tellurides it did worse than assuming none. Other temperatures are unchecked, and many such glasses soften or crystallise below 600 K.", "at_300_k_w_per_m_k": 0.142, "along_x_y_and_z_at_300_k_w_per_m_k": [0.112, 0.141, 0.174], "by_temperature_w_per_m_k": {"100 K": 0.132, "150 K": 0.138, "200 K": 0.14, "250 K": 0.142, "300 K": 0.142, "400 K": 0.143, "500 K": 0.144, "600 K": 0.144}}, "dielectric_response": {"method": "Perturbation theory in r²SCAN+rVV10 by our DFT code, on one shifted k-point, with the ions' part from the harmonic modes at Γ. One soft mode can dominate that part in a cell.", "known_error": "These weren't checked against measurements, and defect levels in a quenched cell's gap can inflate them. In 99 chalcogenide cells the electronic constant was a median 6% above that of a method in VASP, and the static one 9%. In this cell, the program warned that the k-points may be too few for this response.", "electronic_dielectric_constant": 10.6, "static_dielectric_constant": 18.3, "mean_born_charges_e": {"Ge": 2.22, "Se": -1.75, "Te": -0.61}}, "run_times": ["r²SCAN+rVV10 relaxation, perturbation theory with a field and Allen–Feldman sums in our DFT code (100 atoms): 1,206 s on 16 vCPUs (AMD EPYC)."]}